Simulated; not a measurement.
{"step": "Ir(CH2CHCH2)(CO)3* → Ir(CH2CHCH2)(CO)2* + CO*", "covered_by": "NH*, 9 in the cell, or 5.6 a nm²", "face": "Ir(111)", "about": "Part of a network of reactions for the thermal atomic layer deposition of Ir on itself. The slab was cut from the crystal at rev-vdW-DF2's lattice (a = 3.859 Å), and is 11.1 Å thick, with its lowest 67% of atoms held. In rev-vdW-DF2's tests of this slab with Cl, CO and an adatom, a finer k-mesh than the energies' moved an energy of adsorption by up to 0.02 eV (1.0%), a wider cell (where the site was the same) by 0.05 eV (2.3%), and more held layers by 0.06 eV (2.9%), where the percentages are of those energies' mean size.", "method": "Plane-wave PAW DFT in our DFT code. rev-vdW-DF2 made the structures and vibrations, from starts that learned potentials proposed, and r²SCAN+rVV10, optB88-vdW and RPBE are single points on those structures. optB88-vdW is close kin to rev-vdW-DF2, so their agreement shows little. RPBE has no dispersion, so it binds large fragments too weakly, to the slab and to each other. A star marks what is adsorbed. Energies are electronic, with no zero-point energy unless they say so. PET-MAD ran with D3 dispersion. The slab is Ir150, with its lowest 100 atoms held, in a cell of 1.61 nm² by 30 Å, with a dipole correction. Its k-mesh is 2×2 shifted for structures and 3×3 shifted for energies, which are extrapolated from a Gaussian smearing of 0.2 eV. Each energy had a search for lower electronic states. rev-vdW-DF2's also tested for a magnet, and the other methods have spin only where it found one. In a bond or a structure the slab's atoms are marked (s) and the layer's (l), and z is from the slab's highest atom under the layer alone. Atoms count as bonded within 1.22 times the sum of their covalent radii plus 0.1 Å, and hollows of different stacking aren't told apart. Wavenumbers are with the slab held still, so by the reduced mass the stretch of a bond to one of its atoms is too low, by up to about half where that atom is much the lighter. The layer is held still too, so the stretch of a heavy atom's bond to one of its light atoms can be several times too low. The layer's copies are spectators, and whatever the equation names is added to them. Every structure has that same count, which stay whole on the slab but are arranged anew, and its energy is taken against the layer alone, as its own search arranged it, which needn't be the lowest way. What is added can squeeze the spectators into the rest of a small cell, which can cost more than on a wide face at this coverage. Only a metal atom that is added, bare or in a complex, may bond to spectators, and not if one of its ligands is their like. Any other bond to one counts as another species, and so as another step. Whether such a layer would form, or last at a process's temperature, isn't tested here. Each reactant and product is at its lowest found, in a cell of its own with the whole layer. But Ir(CH2CHCH2)(CO)3* was sought by landing the free molecule, so a lower form may lie behind a barrier. A path may pass through such a form, and the values still count from the given one.", "the_layer_alone_in_rev-vdW-DF2": {"copies_by_their_bonds": {"N to 3 Ir": 9}}, "search": "The learned potential PET-MAD began 18 scans and 40 guesses with the bonds half made, tried tops in 64 further arrangements of the spectators, and refined the lowest. DFT tried 3 of its lowest paths, and a lower one may exist. Moves between sites, of the spectators too, are taken to be faster than the step.", "known_errors": ["Against 15 barriers of small molecules on Ru, Rh, Ir and NiAl, derived from measurements (three are those of functionals that match molecular beams, one of them RPBE), the mean absolute error was 0.41 eV (46% of the mean size) in rev-vdW-DF2, 0.50 (55%) in r²SCAN+rVV10, 0.35 (39%) in optB88-vdW and 0.16 (18%) in RPBE. On average rev-vdW-DF2 put the 7 from the gas 0.56 eV (77%) too low, the 5 splittings on the surface 0.29 eV (31%) too low and the 3 recombinations 0.28 eV (22%) too high. In rev-vdW-DF2, 29 differences between them of over 0.2 eV (0.87 on average) were 58% off, and 86% had the right sign. So rev-vdW-DF2 missed our pass mark (0.2 eV and 25%, with differences under 50% off and 85% right in sign). RPBE met it. Trends between faces are barely tested. No measured case had a halogen, a precursor or a large ligand, or was on Mo or a silicide.", "In all 26 whole reactions that were checked against tabulated enthalpies (of metal halides, carbonyls and RuO₄), all four methods put the way from the gaseous precursor to the film too far uphill, by a mean 1.6 to 1.9 eV a molecule (47% to 57% of the mean size). Their spread doesn't show this error, and how it's shared among the steps is unknown.", "That check is of clean faces. Among spectators only two values were checked, water's binding among O on Ru and CO's barrier to burning among O on Rh (with 0.44 of a layer, against the measured 0.5), and the mean absolute error was 0.18 eV (20% of the mean size) in rev-vdW-DF2, 0.33 (37%) in r²SCAN+rVV10, 0.18 (21%) in optB88-vdW and 0.27 (30%) in RPBE. These are too few for a pass.", "A lower arrangement may exist. A fragment that is no step's reactant has seldom had such a start.", "Of 161 random states and tops on covered faces, a search twice as long from another seed found one lower by over 0.1 eV for 29 (18%), by 1.12 eV at most, and only a higher one for 25. It found one for 1 of the 2 that had none.", "In 14 random cases with no spin in the narrower cells, VASP's r²SCAN+rVV10 gave the saddles' heights over their two ends within 0.008 eV of this program's on average (1.0% of their mean size), and 0.04 eV at worst."], "outcome": "The top is a saddle that was converged on DFT's forces, with a negative curvature along its mode. DFT relaxations from its two sides gave the structures before and after it. Those could stop at 0.05 eV/Å, so either may be a shelf and no true minimum. The Ir–O distance is already 2.42 Å in the minimum before this saddle, as such a bond is stretched in the reactant too.", "top_above_the_reactants_eV": {"covered": {"rev-vdW-DF2": 0.0, "r²SCAN+rVV10": 0.03, "optB88-vdW": 0.03, "RPBE": 0.05, "range": "0.05 eV, of values near zero (0.03 eV without RPBE)"}, "clean": {"rev-vdW-DF2": 0.07, "r²SCAN+rVV10": 0.09, "optB88-vdW": 0.05, "RPBE": 0.0}}, "top_above_the_free_molecule_eV": {"covered": {"rev-vdW-DF2": -2.82, "r²SCAN+rVV10": -3.49, "optB88-vdW": -2.7, "RPBE": -0.4, "range": "3.09 eV, 131% of their mean size (0.79 eV without RPBE)", "signs": "agree"}, "clean": {"rev-vdW-DF2": -3.84, "r²SCAN+rVV10": -4.48, "optB88-vdW": -3.73, "RPBE": -1.8}}, "rise_of_the_top_from_the_clean_face_eV": {"rev-vdW-DF2": 1.02, "r²SCAN+rVV10": 0.99, "optB88-vdW": 1.03, "RPBE": 1.39, "range": "0.40 eV, 36% of their mean size (0.04 eV without RPBE)", "signs": "agree"}, "entrance": "PET-MAD pressed the molecule through the layer onto the slab and lifted it off in several ways, and DFT relaxed only the highest point of the lowest one or two, with the height of its centre held and springs that keep its bonds from stretching far, which can raise it. A point whose layer then moved by over 0.8 Å is passed over, so the easiest way in may be lower. It lay 3.5 Å from the slab, and at -0.47 eV against the free molecule in rev-vdW-DF2. So no clear barrier over the gas was seen, but the potential may hide one further in.", "rates": {"about": "By transition-state theory, at kT/h over the highest in free energy of the top and the two sides, with no tunnelling, diffusion or count of equivalent paths. Where two fragments meet, a constant is per site, and is to be multiplied by both coverages. The adsorbate's atoms vibrate harmonically on a rigid slab, with imaginary modes and those under 50 cm⁻¹ raised to that, which understates the entropy of what is loosely bound. They leave out the layer's own vibrations and the entropy of its arrangements. The products apart have no energy here, so no rise to them is counted.", "°C": [200, 300, 400], "forward": {"rev-vdW-DF2_zero_point_change_to_the_top_eV": -0.03, "rev-vdW-DF2_prefactor_over_the_top_at_300_°C_per_s": "3.2e+12", "log10_rate_constant_per_s": {"rev-vdW-DF2": [12.9, 12.9, 12.8], "r²SCAN+rVV10": [12.6, 12.6, 12.6], "optB88-vdW": [12.6, 12.6, 12.6], "RPBE": [12.3, 12.3, 12.4], "range": [0.6, 0.6, 0.4], "range_without_RPBE": [0.3, 0.3, 0.2]}}, "from_the_gas": {"about": "Of an ideal gas that is trapped at every collision, and then either leaves or takes this step, on 15 sites a nm². It assumes a free way to where the path begins, which may be a ready hole in the layer, so the real chance may be orders of magnitude lower.", "collisions_per_site_and_s_at_10_Pa": [4500.0, 4100.0, 3800.0], "log10_chance_per_collision_if_the_way_in_is_free": {"rev-vdW-DF2": [0.0, 0.0, 0.0], "r²SCAN+rVV10": [0.0, 0.0, 0.0], "optB88-vdW": [0.0, 0.0, 0.0], "RPBE": [-3.7, -4.4, -4.8], "range": [3.7, 4.4, 4.8], "range_without_RPBE": [0.0, 0.0, 0.0]}}}, "in_rev-vdW-DF2": {"apart": {"Ir(CH2CHCH2)(CO)3*": "Ir to 3 Ir; C to 1 Ir (×2); C to 3 Ir"}, "along_the_path": {"before": {"eV_against_the_top_on_the_structures_mesh": -0.01, "parting_Ir1–O11_Å": 2.42, "bonded": "Ir to 3 Ir; C to 1 Ir (×3); C to 3 Ir"}, "top": {"eV_against_the_top_on_the_structures_mesh": 0.0, "parting_Ir1–O11_Å": 2.62, "bonded": "Ir to 3 Ir; C to 1 Ir (×3); C to 3 Ir"}, "after": {"eV_against_the_top_on_the_structures_mesh": -0.38, "parting_Ir1–O11_Å": 3.69, "bonded": "Ir to 3 Ir; C to 1 Ir (×3); C to 2 Ir"}}, "at_the_top": {"bonds_to_the_slab_Å": {"Ir1–Ir(s)": [2.66, 2.76, 2.83], "C5–Ir(s)": [2.29], "C7–Ir(s)": [2.13], "C10–Ir(s)": [2.03, 2.04, 2.25], "C14–Ir(s)": [2.01]}, "own_bonds_Å": {"Ir1–C2": 2.09, "C2–C5": 1.49, "C5–C7": 1.5, "C10–O11": 1.22, "Ir1–C12": 1.84, "C12–O13": 1.17, "Ir1–C14": 1.97, "C14–O15": 1.2}, "bader_charge_e": -0.74, "bader_charges_e": {"Ir1": 0.55, "C2": -0.11, "C5": -0.08, "C7": -0.1, "C10": 0.61, "O11": -1.1, "C12": 0.91, "O13": -1.13, "C14": 0.79, "O15": -1.13}, "work_function_eV": {"the_layer_alone": 3.59, "with_it": 4.13}, "wavenumbers_cm-1": "68i 49 59 66 77 91 129 145 174 214 235 256 292 319 398 426 438 456 467 479 514 528 547 585 610 703 735 889 929 979 1032 1053 1098 1163 1297 1384 1402 1546 1710 1938 2902 2948 2959 2988 3023", "to_the_nearest_spectators_Å": ["H6–N(l) 2.73", "H9–N(l) 2.92", "C10–N(l) 3.10"], "structure_Å": "Ir1 0.00 0.00 2.13; C2 -1.51 -0.92 3.24; H3 -1.07 -1.77 3.78; H4 -1.93 -0.18 3.94; C5 -2.44 -1.30 2.14; H6 -3.33 -0.65 2.15; C7 -2.77 -2.75 1.95; H8 -1.99 -3.40 2.36; H9 -3.75 -3.02 2.39; C10 1.03 -2.50 1.22; O11 0.97 -2.41 2.44; C12 1.20 0.38 3.48; O13 2.02 0.68 4.25; C14 -0.67 1.84 1.92; O15 -1.06 2.65 2.71; Ir(s) -1.74 -0.77 0.03; Ir(s) 1.09 -0.75 -0.19; Ir(s) -0.39 1.65 -0.06; Ir(s) -2.95 -3.11 -0.14; Ir(s) -0.30 -3.10 -0.19; Ir(s) 2.43 -3.12 -0.12; N(l) -5.71 -1.51 1.14; N(l) -5.72 -4.76 1.12; N(l) 3.81 -3.86 1.16"}}, "notes": ["On the clean face, the Ir–O distance is already 2.39 Å in the minimum before the saddle, which is past what counts as a bond. ", "The two faces' tops are bound in unlike ways, so their difference includes a change of path."], "doubts": ["Some of these results are doubtful; see the notes after them."], "notes_on_the_results": {"doubts": ["Ir(CH2CHCH2)(CO)3* has a ligand that touches its Ir only by another atom than the usual C, which is 2.81 Å away.", "Ir(CH2CHCH2)(CO)3* is 0.13 eV higher in rev-vdW-DF2 in the lowest pose found with no bond past the usual limit.", "In rev-vdW-DF2 1 of 7 starts of Ir(CH2CHCH2)(CO)3* didn't stay as they were. The lowest of those became Ir(CH2CHCH2)(CO)2* + CO*, 0.23 eV below the given state, which may be short-lived.", "Ir(CH2CHCH2)(CO)3* on the clean face has a ligand that touches its Ir only by another atom than the usual C, which is 2.81 Å away.", "Ir(CH2CHCH2)(CO)3* on the clean face is 0.35 eV higher in rev-vdW-DF2 in the lowest pose found with no bond past the usual limit.", "In rev-vdW-DF2 2 of 6 starts of Ir(CH2CHCH2)(CO)3* on the clean face didn't stay as they were. The lowest of those became Ir(CH2CHCH2)(CO)2* + CO*, 0.31 eV below the given state, which may be short-lived.", "On PET-MAD 58 of 112 starts of Ir(CH2CHCH2)(CO)3* on the clean face broke up, so it may split as it lands. Its state is only the lowest that stayed whole."]}, "run_times": ["a search for a fragment's layers with the learned potential PET-MAD (200 atoms): 5,851 s on 16 vCPUs (AMD EPYC).", "anneals by molecular dynamics, and relaxations with a learned potential, and not DFT (168 atoms): 184 s on one shared H100.", "relaxations with a learned potential, and not DFT (168 atoms): 2 s on one shared H100.", "rev-vdW-DF2 relaxation of a slab in our DFT code, 5 runs (168 atoms): 226 to 435 s each on 16 vCPUs (AMD EPYC, Intel Xeon).", "a run of our DFT code that needed more memory, 3 runs (168 to 183 atoms): 270 to 337 s each on 16 vCPUs (AMD EPYC).", "rev-vdW-DF2 single point on a slab in our DFT code, with a search for lower electronic states, 3 runs (168 to 183 atoms): 961 to 2,643 s each on 32 vCPUs (AMD EPYC, Intel Xeon).", "a search for a fragment's poses with the learned potential PET-MAD (165 atoms): 4,742 s on 16 vCPUs (AMD EPYC).", "a search for a step's saddles with the learned potential PET-MAD, 2 runs (165 to 183 atoms): 3,386 to 4,113 s each on 16 vCPUs (AMD EPYC, Intel Xeon).", "a search for a fragment's poses among spectators with the learned potential PET-MAD (183 atoms): 1,549 s on 16 vCPUs (AMD EPYC).", "rev-vdW-DF2 search for a saddle and its ends in our DFT code, with the learned potential PET-MAD choosing the steps, 4 runs (183 atoms): 779 to 3,383 s each on 16 vCPUs (AMD EPYC, Intel Xeon).", "r²SCAN+rVV10 single point on a slab in our DFT code, with a search for lower electronic states, 2 runs (168 to 183 atoms): 665 to 834 s each on 16 vCPUs (AMD EPYC).", "optB88-vdW single point on a slab in our DFT code, with a search for lower electronic states, 2 runs (168 to 183 atoms): 283 to 304 s each on 16 vCPUs (AMD EPYC).", "RPBE single point on a slab in our DFT code, with a search for lower electronic states, 2 runs (168 to 183 atoms): 168 to 219 s each on 16 vCPUs (AMD EPYC).", "rev-vdW-DF2 single point on a slab in our DFT code, with a search for lower electronic states (168 atoms): 190 s on 16 vCPUs (Intel Xeon).", "rev-vdW-DF2 force constants of an adsorbate by finite differences in our DFT code, 3 runs (183 atoms): 2,150 to 3,114 s each on 16 vCPUs (AMD EPYC, Intel Xeon)."]}